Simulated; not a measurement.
{"formula": "HfTa2Mn3", "space_group": "P4/mmm", "property": "magnetic moments under pressure", "method": {"name": "r²SCAN, from cells of slightly less and more volume with the shape and atoms relaxed, at 0 K", "program": "dft", "known_error": "In our tests of r²SCAN on three strongly magnetic metals, the net moment's fall with pressure was within 12% of the measured one in two of them, but three times too small in YFe₂, and in 29 crystals whose d ln m/d ln V was 1 or more, another meta-GGA found no magnetic order in half, and typically differed by a factor of two in the rest."}, "notes": ["The values leave out spin–orbit coupling."], "caution": "The crystal's structure or ground state is in some doubt; see the notes after the results.", "values": {"log_moment_slope_with_log_volume": 7.43, "hydrostatic_bulk_modulus_GPa": 218}, "structure": {"cell": {"a": 3.072, "c": 9.253}, "sites": [["Hf", "1a", 0, 0, 0], ["Ta", "2g", 0, 0, 0.3348], ["Mn", "1d", 0.5, 0.5, 0.5], ["Mn", "2h", 0.5, 0.5, 0.1775]], "relaxed_in": "r²SCAN", "starting_structure": "a calculated one from the Alexandria database"}, "ground_state": {"method": "r²SCAN", "program": "dft", "energy_above_hull_meV_per_atom": 65, "magnetic_order": "ferromagnetic"}, "notes_on_the_results": {"notes": ["With 2% less and more volume (steps of 0.02 in ln V), and the shape and atoms relaxed, in the same magnetic order, the pressure changes by +4.55 and −4.16 GPa, which is a bulk modulus of 218 GPa. Each 1% of volume changes a by 0.33% and c by 0.34%.", "The integral of the spin density's size, which is 0.23 μB per atom, changes by −13.71% when squeezed and by +16.01% when stretched, so d ln m/d ln V is 7.43. The net moment changes by −0.039 and +0.047 μB per formula unit.", "The remaining notes are on the crystal's structure and ground state.", "DFT often gives a metal weak moments that the real one lacks, so this one's may not be real."]}, "run_times": {"this_property": ["r²SCAN relaxation in a fixed cell, 5 runs (6 atoms, 1,014 k-points, spin-polarised): from 10 s (1 step) to 23 s (4 steps) on 16 vCPUs, summing to 84 s."]}}